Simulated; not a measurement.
{"series": "On fluorinated wurtzite ZnO(10-10), with 11.9 F per nm², Al(CH₃)₃ hands one CH₃ after another to one Zn atom", "what_changes": "the number that the atom has already", "about": "These values are gathered from the members' own records, and the series may have further members that aren't given here. A pair of members is compared in the methods that have both. The methods disagree on it if two put it in opposite orders, each by more than any stated margin, and it's otherwise too close to tell if one is within that margin. Signs are counted likewise. A percentage is null where the mean size is within the margin. Agreement between methods doesn't show that they're right.", "quantities": [{"quantity": "the saddle's energy from the gas, in eV", "methods_and_checks": ["A model of a step in thermal atomic layer etching. Materials and reagents are varied systematically, so this pair needn't be a known or workable etch. A star marks what is bound to the surface. Each gas is the one written molecule, though some would condense or form dimers, as those of Al and Ga do strongly. Plane-wave PAW DFT on slabs in the DFT code, with no zero-point terms. A learned potential proposed the structures, r²SCAN+rVV10 converged them, and any other method is a single point on those. This sort missed our check against the temperatures at which chlorosilanes begin to exchange Cl for F on fluoride powders, which tests only an order. Over 14 cases, the path's highest point over the free reagent in r²SCAN+rVV10 put 16 of 22 like pairs (73%) in the measured order, where the mark was 75% and chance gives 50%. No other reagent or sort of surface was tested. Si(CH₃)₄, which doesn't react, lay above SiCl₄ on 5 of the 5 fluorides that have both values, where the mark was 5 of 6. No single step's measured barrier was found. RPBE has no dispersion term, so can put a state that dispersion binds, as it does a large adsorbed molecule, far too high. The methods' agreement is therefore also counted without it. A search with twice the effort and another seed led DFT to a highest saddle or a product over 0.1 eV lower in 8 of 28 repeated cases (by up to 1.19 eV), and to another sort of outcome in 3. On bare oxides alone, it found a lower one in 4 of 7. "], "members": [{"member": "0", "note": "F* + Al(CH₃)₃ → CH₃* + AlF(CH₃)₂. Al goes to a bridging F of the same Zn atom. The Al–F bond is already made at the path's start, and its forming may have a barrier. In r²SCAN+rVV10 this path's own products lie 0.7 eV above the saddle. No path was converged up to one of its minima, so a higher saddle may lie there. It's on the prepared surface, which can rebuild to a lower form. Its own record lists a doubt. Its saddle is very loose, or another motion's.", "r²SCAN+rVV10": -1.18, "HSE06-D3(BJ)": -1.11, "rev-vdW-DF2": -0.97, "RPBE": -0.03}, {"member": "1", "note": "F* + Al(CH₃)₃ → CH₃* + AlF(CH₃)₂. Al goes to a bridging F of the same Zn atom. The Al–F bond is already made at the path's start, and its forming may have a barrier. In r²SCAN+rVV10 this path's own products lie 0.5 eV above the saddle. It's on the prepared surface, which can rebuild to a lower form. Its starting surface lies 0.2 eV above its lowest form. Before this step the metal atom has already moved 4.5 Å from its site. Its own record lists a doubt.", "r²SCAN+rVV10": -0.87, "HSE06-D3(BJ)": -0.89, "rev-vdW-DF2": -0.8, "RPBE": 0.06}], "agreement": {"margin": 0.03, "all methods but RPBE": {"on_each_member's_sign": {"agree": 2, "disagree": 0}, "on_each_pair's_order": {"agree": 1, "disagree": 0}}, "all methods": {"on_each_member's_sign": {"agree": 0, "disagree": 1, "too_close_to_tell": 1}, "on_each_pair's_order": {"agree": 1, "disagree": 0}}, "HSE06-D3(BJ) against r²SCAN+rVV10": {"on_each_member's_sign": {"agree": 2, "disagree": 0}, "on_each_pair's_order": {"agree": 1, "disagree": 0}, "mean_difference": 0.025, "mean_absolute_difference_as_percent_of_the_mean_size": 4.4, "mean_absolute_difference_in_changes_between_members_as_percent_of_their_mean_size": 29.0}, "rev-vdW-DF2 against r²SCAN+rVV10": {"on_each_member's_sign": {"agree": 2, "disagree": 0}, "on_each_pair's_order": {"agree": 1, "disagree": 0}, "mean_difference": 0.14, "mean_absolute_difference_as_percent_of_the_mean_size": 13.7, "mean_absolute_difference_in_changes_between_members_as_percent_of_their_mean_size": 45.2}, "RPBE against r²SCAN+rVV10": {"on_each_member's_sign": {"agree": 0, "disagree": 1, "too_close_to_tell": 1}, "on_each_pair's_order": {"agree": 1, "disagree": 0}, "mean_difference": 1.04, "mean_absolute_difference_as_percent_of_the_mean_size": 101.5, "mean_absolute_difference_in_changes_between_members_as_percent_of_their_mean_size": 71.0}}}, {"quantity": "the adsorption energy, in eV", "methods_and_checks": ["A model of a step in thermal atomic layer etching. Materials and reagents are varied systematically, so this pair needn't be a known or workable etch. A star marks what is bound to the surface. Each gas is the one written molecule, though some would condense or form dimers, as those of Al and Ga do strongly. Plane-wave PAW DFT on slabs in the DFT code, with no zero-point terms. A learned potential proposed the structures, r²SCAN+rVV10 converged them, and any other method is a single point on those. This sort missed our check against the temperatures at which chlorosilanes begin to exchange Cl for F on fluoride powders, which tests only an order. Over 14 cases, the path's highest point over the free reagent in r²SCAN+rVV10 put 16 of 22 like pairs (73%) in the measured order, where the mark was 75% and chance gives 50%. No other reagent or sort of surface was tested. Si(CH₃)₄, which doesn't react, lay above SiCl₄ on 5 of the 5 fluorides that have both values, where the mark was 5 of 6. No single step's measured barrier was found. RPBE has no dispersion term, so can put a state that dispersion binds, as it does a large adsorbed molecule, far too high. The methods' agreement is therefore also counted without it. A search with twice the effort and another seed led DFT to a highest saddle or a product over 0.1 eV lower in 8 of 28 repeated cases (by up to 1.19 eV), and to another sort of outcome in 3. On bare oxides alone, it found a lower one in 4 of 7. "], "members": [{"member": "0", "note": "F* + Al(CH₃)₃ → CH₃* + AlF(CH₃)₂. The gas is bound as an adduct, by its Al to the surface's F. It's on the prepared surface, which can rebuild to a lower form. Its own record lists a doubt.", "r²SCAN+rVV10": -1.64, "HSE06-D3(BJ)": -1.6, "rev-vdW-DF2": -1.48, "RPBE": -0.87}, {"member": "1", "note": "F* + Al(CH₃)₃ → CH₃* + AlF(CH₃)₂. The gas is bound as an adduct, by its Al to the surface's F. It's on the prepared surface, which can rebuild to a lower form. Its starting surface lies 0.2 eV above its lowest form. Before this step the metal atom has already moved 4.5 Å from its site. Its own record lists a doubt.", "r²SCAN+rVV10": -1.89, "HSE06-D3(BJ)": -1.93, "rev-vdW-DF2": -1.7, "RPBE": -0.95}], "agreement": {"margin": 0.03, "all methods but RPBE": {"on_each_member's_sign": {"agree": 2, "disagree": 0}, "on_each_pair's_order": {"agree": 1, "disagree": 0}}, "all methods": {"on_each_member's_sign": {"agree": 2, "disagree": 0}, "on_each_pair's_order": {"agree": 1, "disagree": 0}}, "HSE06-D3(BJ) against r²SCAN+rVV10": {"on_each_member's_sign": {"agree": 2, "disagree": 0}, "on_each_pair's_order": {"agree": 1, "disagree": 0}, "mean_difference": 0.0, "mean_absolute_difference_as_percent_of_the_mean_size": 2.3, "mean_absolute_difference_in_changes_between_members_as_percent_of_their_mean_size": 32.0}, "rev-vdW-DF2 against r²SCAN+rVV10": {"on_each_member's_sign": {"agree": 2, "disagree": 0}, "on_each_pair's_order": {"agree": 1, "disagree": 0}, "mean_difference": 0.175, "mean_absolute_difference_as_percent_of_the_mean_size": 9.9, "mean_absolute_difference_in_changes_between_members_as_percent_of_their_mean_size": 12.0}, "RPBE against r²SCAN+rVV10": {"on_each_member's_sign": {"agree": 2, "disagree": 0}, "on_each_pair's_order": {"agree": 1, "disagree": 0}, "mean_difference": 0.855, "mean_absolute_difference_as_percent_of_the_mean_size": 48.4, "mean_absolute_difference_in_changes_between_members_as_percent_of_their_mean_size": 68.0}}}, {"quantity": "the reaction energy, in eV", "methods_and_checks": ["A model of a step in thermal atomic layer etching. Materials and reagents are varied systematically, so this pair needn't be a known or workable etch. A star marks what is bound to the surface. Each gas is the one written molecule, though some would condense or form dimers, as those of Al and Ga do strongly. Plane-wave PAW DFT on slabs in the DFT code, with no zero-point terms. A learned potential proposed the structures, r²SCAN+rVV10 converged them, and any other method is a single point on those. This sort missed our check against the temperatures at which chlorosilanes begin to exchange Cl for F on fluoride powders, which tests only an order. Over 14 cases, the path's highest point over the free reagent in r²SCAN+rVV10 put 16 of 22 like pairs (73%) in the measured order, where the mark was 75% and chance gives 50%. No other reagent or sort of surface was tested. Si(CH₃)₄, which doesn't react, lay above SiCl₄ on 5 of the 5 fluorides that have both values, where the mark was 5 of 6. No single step's measured barrier was found. RPBE has no dispersion term, so can put a state that dispersion binds, as it does a large adsorbed molecule, far too high. The methods' agreement is therefore also counted without it. A search with twice the effort and another seed led DFT to a highest saddle or a product over 0.1 eV lower in 8 of 28 repeated cases (by up to 1.19 eV), and to another sort of outcome in 3. On bare oxides alone, it found a lower one in 4 of 7. "], "members": [{"member": "0", "note": "F* + Al(CH₃)₃ → CH₃* + AlF(CH₃)₂. It's on the prepared surface, which can rebuild to a lower form. The surface after is in the lowest form that was found with the ligand on that atom, and not the path's own. In that form the metal atom has moved by 4.5 Å, and the value includes that. In that form, 1 of the surface's own O has changed site. That state's energy includes this, on which the methods can differ much. Its own record lists a doubt.", "r²SCAN+rVV10": -0.88, "rev-vdW-DF2": -0.97, "RPBE": -0.94, "HSE06-D3(BJ)": -0.8}, {"member": "1", "note": "F* + Al(CH₃)₃ → CH₃* + AlF(CH₃)₂. It's on the prepared surface, which can rebuild to a lower form. Before this step the metal atom has already moved 4.5 Å from its site. The surfaces before and after are each in the lowest form that was found with the ligand on that atom, and not the path's own. In that form the metal atom has moved by 5.8 Å, and the value includes that. In that form, 1 of the surface's own O has changed site. That state's energy includes this, on which the methods can differ much. Its own record lists a doubt.", "r²SCAN+rVV10": -0.39, "rev-vdW-DF2": -0.39, "RPBE": -0.32, "HSE06-D3(BJ)": -0.46}], "agreement": {"margin": 0.03, "all methods but RPBE": {"on_each_member's_sign": {"agree": 2, "disagree": 0}, "on_each_pair's_order": {"agree": 1, "disagree": 0}}, "all methods": {"on_each_member's_sign": {"agree": 2, "disagree": 0}, "on_each_pair's_order": {"agree": 1, "disagree": 0}}, "rev-vdW-DF2 against r²SCAN+rVV10": {"on_each_member's_sign": {"agree": 2, "disagree": 0}, "on_each_pair's_order": {"agree": 1, "disagree": 0}, "mean_difference": -0.045, "mean_absolute_difference_as_percent_of_the_mean_size": 7.1, "mean_absolute_difference_in_changes_between_members_as_percent_of_their_mean_size": 18.4}, "HSE06-D3(BJ) against r²SCAN+rVV10": {"on_each_member's_sign": {"agree": 2, "disagree": 0}, "on_each_pair's_order": {"agree": 1, "disagree": 0}, "mean_difference": 0.005, "mean_absolute_difference_as_percent_of_the_mean_size": 11.8, "mean_absolute_difference_in_changes_between_members_as_percent_of_their_mean_size": 30.6}, "RPBE against r²SCAN+rVV10": {"on_each_member's_sign": {"agree": 2, "disagree": 0}, "on_each_pair's_order": {"agree": 1, "disagree": 0}, "mean_difference": 0.005, "mean_absolute_difference_as_percent_of_the_mean_size": 10.2, "mean_absolute_difference_in_changes_between_members_as_percent_of_their_mean_size": 26.5}}}]}